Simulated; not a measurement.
{"material": "amorphous SiO₂/largely crystalline HfO₂ with an oxide layer of 50% Li and 50% Sc", "family": "dipole layers between amorphous silica and largely crystalline hafnia", "design": {"dopant": "Sc", "codopant": "Li", "share": 50}, "added_cations_1e14_per_cm2": {"Li": 3.63, "Sc": 3.63}, "method": "Learned potentials made this structure. NEP89 quenched the two films, and PET-MAD relaxed them, and then, with every mass set to 25 u, melted the middle of the stack at 5000 K, held it at 3200 K for 4.5 ps, cooled it to 1400 K in 9 ps and then to 100 K, and relaxed it. r²SCAN at 500 eV (PAW, Γ point, dipole correction) then relaxed it for up to 12 steps, towards 0.12 eV/Å. Atoms tagged 0 stayed where the potentials put them, and those tagged 2 moved as one body. The undoped stacks' and crystalline oxides' values were calculated beforehand in the DFT code, with the same PAW files. A threshold shift is the vacuum step of a blank, which is the same stack with a layer of HfO₂, less this stack's.", "check_against_measurements": "This method missed its check: for six elements, differences between mean shifts were 0.32 V off, where 0.25 was allowed and predicting no change gives 0.44. That supports a large change's direction, and not its size. The other quantities are unchecked. No measured shift was compared for Li. Measured with Sc alone, in other stacks: −0.05 V for a whole film of its oxide, with fixed charge taken out (Adachi et al., ECS Transactions 11(4), 157, 2007).", "limits": "There is no silicon channel, gate metal or fixed charge, and the layer was put at the interface by hand. The potentials have no explicit long-range electrostatics. PET-MAD's energies favour large dipoles more than r²SCAN's do, so it probably exaggerates differences between layers. The slab's free faces can set its gap. The melt's height is fixed by an assumed volume for each oxide, which the added thickness mostly repeats.", "note": "This is one small glass. Its step scatters from glass to glass by 0.6 to 1.2 V, depending on the layer, so only the mean of many is a prediction. A state's shares are as the DFT code divides it among the atoms, and another division would give other shares.", "zero_of_the_shifts": "The blank only adds HfO₂ to HfO₂, which should shift nothing, yet its vacuum step lies 0.26 ± 0.05 V from that of the stack with no layer, for an unknown cause. So the zero of these shifts is unsure by about that much, and those from the blank were mostly more negative than the measured ones.", "threshold_shift_of_all_cells_V": {"mean": -0.654, "standard_error": 0.082, "cells": 128, "mean_from_the_stack_with_no_layer": -0.389}, "r2SCAN": {"vacuum_step_hafnia_less_silica_eV": -0.8, "slab_gap_eV": 4.426, "highest_filled_state_shares": {"Si": 0.0, "O": 0.94, "Hf": 0.05, "Sc": 0.0, "Li": 0.01}, "lowest_empty_state_shares": {"Si": 0.01, "O": 0.42, "Hf": 0.49, "Sc": 0.08, "Li": 0.01}, "threshold_shift_V": -0.604, "largest_force_left_eV_per_angstrom": 0.119, "dopants": {"Li": {"effective_coordination_number": 2.87, "oxygen_bond_angstrom": 1.951, "share_of_its_oxygens_on_Si": 0.25, "share_of_its_oxygens_on_Hf": 0.83}, "Sc": {"effective_coordination_number": 4.2, "oxygen_bond_angstrom": 2.035, "share_of_its_oxygens_on_Si": 0.25, "share_of_its_oxygens_on_Hf": 0.75}}, "Si_O_Si_bridges": 45, "oxygens_on_one_Si": 6, "O_O_bonds": 0}, "structure_from_the_learned_potentials": {"cell_angstrom": [10.5, 10.5, 28.0], "elements": "Si O Si O O Si Si O Si O O O O Si O Si O O O O Si O Si O O Si Si Si O O O O Si O O Si O O O Si O O O Si O Si O O O O O O O Si Si O O O O O O O Si Si Si O Si O O Si O O O Hf O O O Hf Hf O Hf O O O O O O O O O O Hf O O O Hf O O O Hf O O O O O Hf O O O Hf O Hf O Hf Hf O Hf O O O O O Hf Hf O Hf Hf O O O Hf O Hf Hf O O Hf O O O Hf O Hf Hf O O Sc Li Li Sc Sc Li O Sc O O O O O Li", "tags": "0000110001101111111110100001111010101101010011010100110011100000000011001221112122121221222111111121221122212212212212111222111122122112212221111111111111111111", "positions_angstrom": [[4.75, 7.036, 8.613], [2.42, 5.132, 5.868], [0.911, 1.338, 6.132], [9.968, 1.146, 5.363], [8.456, 0.718, 11.93], [7.382, 5.707, 9.303], [4.015, 5.354, 6.245], [6.361, 6.863, 8.823], [9.177, 10.267, 5.796], [10.149, 8.193, 9.66], [5.848, 0.261, 11.667], [8.077, 5.046, 7.966], [2.042, 3.953, 12.408], [4.372, 0.574, 11.029], [6.623, 4.691, 10.351], [8.964, 7.916, 10.709], [3.115, 4.236, 10.136], [9.453, 7.793, 12.247], [4.552, 0.845, 9.433], [2.126, 8.763, 9.396], [1.76, 4.708, 9.356], [4.184, 5.686, 7.854], [3.008, 8.337, 10.693], [8.884, 2.545, 8.078], [4.571, 6.675, 5.457], [6.017, 2.934, 6.22], [1.333, 4.062, 6.461], [7.315, 0.106, 10.97], [2.147, 7.569, 11.807], [7.406, 3.636, 12.694], [3.554, 9.726, 11.336], [9.097, 10.41, 7.436], [0.468, 3.808, 11.851], [2.568, 8.235, 5.476], [3.578, 1.89, 11.58], [8.727, 3.839, 7.105], [7.755, 9.048, 10.656], [7.147, 1.007, 9.614], [7.56, 3.459, 6.016], [8.662, 3.979, 13.718], [10.188, 4.301, 6.468], [5.863, 0.737, 14.601], [1.618, 2.688, 5.626], [0.97, 7.788, 8.829], [1.502, 6.266, 9.006], [10.029, 0.816, 11.482], [4.386, 8.223, 7.553], [0.433, 10.227, 12.207], [6.209, 0.022, 7.472], [9.944, 0.736, 9.853], [0.701, 8.116, 7.294], [10.209, 9.089, 5.276], [0.495, 4.333, 10.325], [3.415, 3.512, 11.557], [6.171, 10.5, 5.842], [0.667, 1.459, 7.732], [8.43, 6.455, 10.265], [4.804, 4.061, 12.166], [4.18, 7.369, 10.087], [5.818, 1.536, 5.381], [7.659, 10.104, 5.266], [1.819, 3.884, 7.982], [4.148, 8.184, 5.93], [5.887, 1.155, 8.582], [1.2, 8.951, 5.99], [4.926, 4.071, 5.828], [9.696, 1.158, 8.322], [5.078, 9.391, 5.341], [6.826, 0.824, 19.052], [6.322, 4.651, 11.96], [1.77, 10.483, 6.002], [5.759, 2.565, 7.791], [4.737, 4.463, 15.21], [4.333, 2.543, 22.309], [0.332, 9.547, 20.721], [6.655, 9.672, 16.989], [4.412, 7.387, 15.187], [5.359, 9.429, 18.507], [6.999, 7.793, 21.207], [4.086, 9.664, 16.537], [4.335, 6.042, 22.308], [3.19, 0.794, 22.731], [9.56, 0.92, 18.905], [5.632, 7.792, 22.679], [7.944, 4.821, 14.949], [0.335, 6.045, 20.721], [5.583, 9.546, 20.723], [6.403, 6.011, 12.831], [0.38, 4.293, 22.676], [8.109, 2.543, 20.918], [8.111, 6.044, 20.916], [2.828, 7.925, 16.307], [9.793, 0.741, 16.207], [1.855, 2.598, 17.278], [6.868, 4.266, 19.003], [5.483, 6.077, 18.604], [9.127, 9.12, 17.795], [1.61, 0.782, 19.007], [8.439, 4.294, 22.729], [3.167, 4.141, 16.485], [5.58, 2.545, 20.722], [3.191, 7.794, 22.73], [1.838, 0.971, 15.324], [1.225, 7.82, 19.106], [0.33, 2.542, 20.718], [9.584, 2.542, 22.306], [3.188, 4.294, 22.734], [1.635, 9.487, 17.146], [5.63, 4.292, 22.678], [9.587, 9.543, 22.309], [4.322, 0.743, 18.651], [9.584, 6.042, 22.306], [0.383, 0.795, 22.678], [6.048, 6.196, 14.905], [1.748, 4.294, 21.205], [2.861, 9.544, 20.919], [0.421, 2.37, 15.544], [5.583, 6.043, 20.721], [4.255, 7.659, 18.175], [6.678, 7.792, 19.108], [2.172, 6.05, 17.002], [8.441, 0.796, 22.733], [4.335, 9.544, 22.308], [6.998, 0.794, 21.208], [6.588, 6.001, 16.913], [0.29, 9.631, 18.653], [0.657, 6.024, 18.478], [1.651, 3.995, 15.162], [2.858, 2.544, 20.92], [2.862, 6.043, 20.919], [5.55, 2.476, 18.492], [5.631, 0.795, 22.68], [1.747, 0.793, 21.204], [2.842, 0.733, 17.122], [9.948, 4.656, 12.828], [8.11, 9.544, 20.925], [1.749, 7.794, 21.205], [4.347, 4.367, 18.248], [8.44, 7.791, 22.733], [0.382, 7.795, 22.677], [6.997, 4.294, 21.205], [1.31, 4.281, 19.148], [8.244, 0.45, 17.437], [0.377, 2.476, 18.677], [9.798, 3.306, 17.206], [4.314, 2.284, 16.625], [8.104, 4.498, 17.2], [8.068, 7.578, 17.708], [0.669, 9.949, 15.548], [5.796, 2.495, 15.242], [0.778, 8.444, 12.907], [7.735, 7.519, 13.043], [9.346, 2.685, 14.342], [5.698, 9.397, 15.218], [6.952, 7.943, 14.645], [0.098, 2.27, 11.881], [6.979, 2.464, 16.937], [1.503, 8.172, 14.785], [9.342, 5.987, 17.814], [1.754, 5.227, 13.854]]}, "structure_after_r2SCAN": {"cell_angstrom": [10.5, 10.5, 28.0], "elements": "Si O Si O O Si Si O Si O O O O Si O Si O O O O Si O Si O O Si Si Si O O O O Si O O Si O O O Si O O O Si O Si O O O O O O O Si Si O O O O O O O Si Si Si O Si O O Si O O O Hf O O O Hf Hf O Hf O O O O O O O O O O Hf O O O Hf O O O Hf O O O O O Hf O O O Hf O Hf O Hf Hf O Hf O O O O O Hf Hf O Hf Hf O O O Hf O Hf Hf O O Hf O O O Hf O Hf Hf O O Sc Li Li Sc Sc Li O Sc O O O O O Li", "tags": "0000110001101111111110100001111010101101010011010100110011100000000011001221112122121221222111111121221122212212212212111222111122122112212221111111111111111111", "positions_angstrom": [[4.75, 7.036, 8.613], [2.42, 5.132, 5.868], [0.911, 1.338, 6.132], [9.968, 1.146, 5.363], [8.424, 0.71, 11.941], [7.381, 5.708, 9.3], [4.015, 5.354, 6.245], [6.361, 6.863, 8.823], [9.177, 10.267, 5.796], [10.127, 8.215, 9.604], [5.825, 0.215, 11.66], [8.077, 5.046, 7.966], [1.991, 3.954, 12.34], [4.357, 0.565, 11.019], [6.592, 4.719, 10.353], [8.976, 7.913, 10.673], [3.115, 4.259, 10.108], [9.46, 7.85, 12.204], [4.551, 0.819, 9.422], [2.103, 8.742, 9.462], [1.756, 4.717, 9.337], [4.184, 5.686, 7.854], [3.011, 8.31, 10.74], [8.884, 2.545, 8.078], [4.571, 6.675, 5.457], [6.017, 2.934, 6.22], [1.333, 4.062, 6.461], [7.295, 0.096, 10.968], [2.202, 7.523, 11.894], [7.236, 3.888, 12.828], [3.521, 9.732, 11.344], [9.097, 10.41, 7.436], [0.404, 3.877, 11.797], [2.568, 8.235, 5.476], [3.607, 1.917, 11.547], [8.727, 3.839, 7.105], [7.732, 9.029, 10.671], [7.138, 1.009, 9.621], [7.56, 3.459, 6.016], [8.617, 4.326, 13.664], [10.188, 4.301, 6.468], [5.785, 1.4, 14.318], [1.618, 2.688, 5.626], [0.97, 7.788, 8.829], [1.505, 6.273, 8.998], [9.989, 0.875, 11.484], [4.386, 8.223, 7.553], [0.441, 10.318, 12.189], [6.209, 0.022, 7.472], [9.919, 0.761, 9.859], [0.701, 8.116, 7.294], [10.209, 9.089, 5.276], [0.473, 4.319, 10.25], [3.382, 3.523, 11.527], [6.171, 10.5, 5.842], [0.667, 1.459, 7.732], [8.449, 6.452, 10.237], [4.709, 4.196, 12.169], [4.175, 7.36, 10.089], [5.818, 1.536, 5.381], [7.659, 10.104, 5.266], [1.819, 3.884, 7.982], [4.148, 8.184, 5.93], [5.887, 1.155, 8.582], [1.2, 8.951, 5.99], [4.926, 4.071, 5.828], [9.696, 1.158, 8.322], [5.078, 9.391, 5.341], [6.853, 1.467, 18.77], [6.21, 4.851, 11.944], [1.77, 10.483, 6.002], [5.759, 2.565, 7.791], [4.723, 5.127, 14.953], [4.368, 3.217, 22.019], [0.368, 10.22, 20.431], [6.734, 10.404, 16.69], [4.41, 8.009, 14.988], [5.433, 10.133, 18.212], [7.034, 8.467, 20.916], [4.179, 10.32, 16.324], [4.37, 6.716, 22.018], [3.225, 1.468, 22.441], [9.486, 1.582, 18.875], [5.667, 8.465, 22.388], [7.991, 5.374, 14.756], [0.37, 6.719, 20.43], [5.618, 10.219, 20.432], [6.271, 6.31, 12.622], [0.415, 4.967, 22.385], [8.144, 3.217, 20.627], [8.146, 6.717, 20.625], [2.894, 8.551, 16.194], [10.282, 1.615, 16.576], [1.943, 3.302, 17.018], [6.924, 4.943, 18.716], [5.543, 6.771, 18.344], [9.169, 9.874, 17.429], [1.655, 1.467, 18.733], [8.474, 4.967, 22.438], [3.198, 4.838, 16.297], [5.615, 3.218, 20.432], [3.226, 8.468, 22.44], [1.956, 1.688, 15.014], [1.229, 8.5, 18.78], [0.365, 3.216, 20.428], [9.619, 3.216, 22.015], [3.223, 4.968, 22.443], [1.753, 10.173, 16.882], [5.665, 4.966, 22.388], [9.622, 10.216, 22.019], [4.371, 1.434, 18.396], [9.619, 6.716, 22.016], [0.418, 1.468, 22.388], [6.008, 6.818, 14.677], [1.783, 4.967, 20.915], [2.896, 10.218, 20.628], [0.606, 3.104, 15.323], [5.618, 6.716, 20.431], [4.295, 8.328, 17.953], [6.737, 8.48, 18.807], [2.243, 6.681, 16.834], [8.476, 1.469, 22.443], [4.37, 10.217, 22.017], [7.033, 1.467, 20.917], [6.607, 6.684, 16.627], [0.329, 10.355, 18.331], [0.644, 6.672, 18.236], [1.745, 4.737, 14.883], [2.893, 3.218, 20.63], [2.897, 6.716, 20.628], [5.588, 3.181, 18.206], [5.666, 1.469, 22.39], [1.782, 1.466, 20.913], [2.915, 1.419, 16.882], [9.849, 4.806, 12.629], [8.145, 10.218, 20.635], [1.784, 8.467, 20.914], [4.416, 5.047, 18.016], [8.476, 8.464, 22.442], [0.417, 8.468, 22.387], [7.032, 4.967, 20.914], [1.312, 4.915, 18.872], [8.298, 1.211, 17.288], [0.348, 3.085, 18.368], [9.889, 4.16, 16.966], [4.385, 2.979, 16.393], [8.172, 5.221, 16.942], [8.134, 8.313, 17.421], [0.921, 10.589, 15.207], [5.838, 3.147, 14.96], [0.762, 8.536, 12.901], [7.58, 7.963, 12.706], [9.283, 3.066, 14.389], [5.733, 10.065, 14.946], [6.889, 8.549, 14.257], [-0.024, 2.352, 11.9], [7.045, 3.097, 16.676], [1.512, 8.717, 14.692], [9.336, 6.761, 17.562], [2.445, 5.648, 13.378]]}, "run_times": ["melt and quench of 2 cells with the learned potential PET-MAD, 64 runs (160 atoms): 2,253 to 5,041 s each on 4 vCPUs (AMD EPYC, Intel Xeon).", "r²SCAN relaxation, 128 runs (160 atoms): 98 to 742 s each on 16 vCPUs (AMD EPYC, Intel Xeon).", "HSE06 single point, 4 runs (160 atoms): 437 to 565 s each on 16 vCPUs (AMD EPYC)."]}